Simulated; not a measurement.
{"formula": "BaZnOS", "space_group": "Cmcm", "property": "the band gap in LAK, TASK, mTASK or HLE17, semilocal stand-ins for a hybrid", "method": {"name": "a meta-GGA made for gaps, starting from the crystal as relaxed in r²SCAN", "program": "VASP 6.6.1", "settings": {"functional": "mTASK"}, "run_in": "mTASK", "in_general": "Each meta-GGA is self-consistent on the ground state's structure and magnetic order, without spin–orbit coupling. In our tests against measured gaps, mean errors for s–p semiconductors and wide-gap insulators were: TASK +0.1 and −0.5 eV, mTASK +0.4 and +0.5, LAK −0.2 and −2.4, HLE17 −0.3 and −1.7, and r²SCAN −0.6 and −2.5. All were low for oxides with empty d shells, and TASK averaged −0.7 in oxides and fluorides. VASP gives the levels, and our own scripts find the band edges. Any check in GPAW calls Libxc through a wrapper of our own for LAK and HLE17, and makes some of its PAW files afresh."}, "values": {"band_gap_in_mTASK_in_eV": 3.84, "excess_of_the_least_direct_gap_over_the_band_gap_in_mTASK_in_eV": 0.26}, "structure": {"cell": {"a": 3.954, "b": 12.904, "c": 6.124}, "sites": [["Ba", "4c", 0, 0.3926, 0.25], ["Zn", "4c", 0, 0.0971, 0.25], ["O", "4a", 0, 0, 0], ["S", "4c", 0, 0.6918, 0.25]], "relaxed_in": "r²SCAN", "starting_structure": "a measured one from the Crystallography Open Database"}, "notes_on_the_results": {"notes": ["Band gap in mTASK, by VASP, on the structure that r²SCAN gave: 3.84 eV, indirect, from Γ to the zone-boundary point k = (0, 1, 0). The least direct gap is 4.10 eV, at Γ. Here k is in the reciprocal axes of the conventional cell.", "Band gap in r²SCAN itself, by our DFT code in the ground state: 2.69 eV, indirect, from Γ to the zone-boundary point k = (0, 1, 0)."]}, "run_times": {"this_calculation": ["VASP, mTASK ground state and band-edge search (8 atoms, 60 k-points): 1.8 min on 16 vCPUs (Intel Xeon)."]}}